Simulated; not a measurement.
{"property": "binding energies and charge levels of a defect pair", "host": "bulk 2H-WS₂", "formula": "WS2", "space_group": "P6_3/mmc", "defect": "Cl on a site of S next to Mo on a site of W", "symbol": "Cl_S–Mo_W", "method": "The defects' values and the gaps are calculated by DFT, and not measured. The main ones are the hybrid HSE06's, with r²SCAN's beside them where those were obtained. The program is the DFT code, a plane-wave PAW code, at 420 eV, with one mean-value k-point in each supercell. In every functional the cell is held at the measured lattice, and the host's sites and the distances between them are r²SCAN's. At each charge r²SCAN relaxed many starts in the small cell (sites, bonds made or broken, spins and random moves), and the best of those in the main cell. HSE06 then relaxed the best few at the charges that might be stable, with further starts where a carrier might settle on one atom. Charged cells have Kumagai and Oba's correction (Phys. Rev. B 89, 195205), by our own code, with the static permittivity. Band edges are the perfect crystal's in the same functional, a hybrid's from a coarse mesh plus r²SCAN's change to a fine one, and they aren't shifted to the measured gap. As a check of the size, r²SCAN's lowest structures were relaxed again in the large cell. There is no spin–orbit coupling, dispersion term or vibrational energy. Each run's spin is collinear and fixed. Open shells with no net spin were tried only on dangling bonds in a covalent crystal, or where some moments had turned over by themselves. Holes on separate anions were mostly tried only with parallel spins, so their net spin is undecided.", "known_error": "Against 60 measured levels of pairs, most of them in Si and none a deep one in an oxide, this method's HSE06 missed by 0.09 eV on average and by at most 0.42, so close levels or spins may be in the wrong order, and 14 of the 60 came out metastable or at or beyond a band's edge. Against 18 measured binding energies HSE06 missed by 0.21 eV on average and by at most 0.74, nearly always binding too strongly. Other functionals' values weren't checked against measurements. Levels in wide-gap oxides and nitrides are probably less sure, since they move with the share of exact exchange. The large cell moved about 95% of r²SCAN's levels and bindings by 0.09 eV or less, though it tends to move a layered host's further. Searching 61 defects again, with three times the random moves, found a lower state in HSE06 for 5 of them, by 0.2 to 0.5 eV, and at 7 of 183 stable charges.", "definitions": "The two parts are nearest neighbours of their kinds of site, and an interstitial lies beside its partner or on an atom beside it. A binding energy is the separate parts' energy less the pair's, so it's positive where they attract. At a fixed charge the parts share it in the cheapest way that their counted states allow, which may leave a hole (h⁺) or an electron (e⁻) to the crystal. At a given Fermi level each has its own stable charge, and electrons come and go at that level. A neutral defect is the lowest of its neutral state and its charged ones with their carriers given to the crystal, at the band's edge or self-trapped. Each charge has the lowest sites, shape and spin that were found for it, so a level may join states on unlike sites. Levels are thermodynamic. Stable charges, structures and unlabelled values are HSE06's. A level at or just beyond an edge is of a localised state, and may lie inside the real gap, above all where HSE06's is too narrow. Another functional's values are for the same charges, from its own valence band, and may lie outside its own gap. They're left out where no such state was obtained in it, or its lowest isn't counted. A state isn't counted if a carrier has over 30% of its weight spread on the far half of the atoms, so shallow, hydrogen-like levels are missing, and such a donor or acceptor shows as charged across the gap. Nor is one in which the host breaks down at an extreme charge, by joining its anions with more holes than the parts bring or by further atoms leaving their sites, though most that have a milder charge's shape do count, as do most pairs with v_O at +2. Such states weren't searched in full. A state's energy is its cell's less the perfect cell's, with its electrons exchanged at the valence band's top and no reservoir for its atoms. Its nearest atoms are in Å from its middle. An atom's moment is the spin in its share of the cell, which can be a neighbour's dangling bond's. A small v is a vacancy.", "notes_with_values_in_HSE06_unless_they_name_another_method": [], "band_gap_eV": {"HSE06": 1.51, "r2SCAN": 1.09}, "binding_energies": {"at_fixed_charge": [{"reaction": "Cl_S(+1) + Mo_W(0) → Cl_S–Mo_W(+1)", "binding_eV": {"HSE06": 0.06, "r2SCAN": 0.07, "r2SCAN_in_the_large_cell": 0.06}}, {"reaction": "Cl_S(0) + Mo_W(0) → Cl_S–Mo_W(0)", "binding_eV": {"HSE06": 0.35, "r2SCAN": 0.29, "r2SCAN_in_the_large_cell": 0.29}}], "by_fermi_level_in_HSE06": [{"fermi_level": "the valence band's top", "reaction": "Cl_S(+1) + Mo_W(0) → Cl_S–Mo_W(+1)", "binding_eV": {"HSE06": 0.06}}, {"fermi_level": "mid-gap", "reaction": "Cl_S(+1) + Mo_W(0) → Cl_S–Mo_W(+1)", "binding_eV": {"HSE06": 0.06}}, {"fermi_level": "the conduction band's bottom", "reaction": "Cl_S(0) + Mo_W(0) → Cl_S–Mo_W(0)", "binding_eV": {"HSE06": 0.35}}], "between_neutral_defects_in_HSE06": {"binding_eV": {"HSE06": 0.35}, "with_their_carriers_in_the_crystal": []}, "further_apart_in_r2SCAN": {"charge": 1, "about": "Some pairings beyond nearest neighbours, on the nearest pair's kinds of site, each relaxed once at its spin, with no search. A negative energy means that it's bound more strongly.", "pairings": [{"sites_apart_Å": 3.96, "energy_above_the_nearest_pair_eV": {"r2SCAN": 0.05}}, {"sites_apart_Å": 4.6, "energy_above_the_nearest_pair_eV": {"r2SCAN": 0.06}}, {"sites_apart_Å": 5.06, "energy_above_the_nearest_pair_eV": {"r2SCAN": 0.06}}, {"sites_apart_Å": 5.06, "energy_above_the_nearest_pair_eV": {"r2SCAN": 0.07}}, {"sites_apart_Å": 5.06, "energy_above_the_nearest_pair_eV": {"r2SCAN": 0.08}}]}}, "stable_charges_in_HSE06": [1, 0], "charge_transition_levels": [{"transition": "(+1/0)", "above_valence_band_eV": {"HSE06": 0.84, "r2SCAN": 0.67, "r2SCAN_in_the_large_cell": 0.69}, "below_conduction_band_in_HSE06_eV": 0.67}], "levels_at_or_just_beyond_an_edge_in_HSE06": [{"transition": "(0/-1)", "above_valence_band_eV": {"HSE06": 1.56, "r2SCAN": 1.25, "r2SCAN_in_the_large_cell": 1.27}, "below_conduction_band_in_HSE06_eV": -0.05}], "parts_alone": {"Cl_S": {"stable_charges_in_HSE06": [1, 0], "charge_transition_levels": [{"transition": "(+1/0)", "above_valence_band_eV": {"HSE06": 1.12, "r2SCAN": 0.89, "r2SCAN_in_the_large_cell": 0.92}, "below_conduction_band_in_HSE06_eV": 0.39}], "levels_at_or_just_beyond_an_edge_in_HSE06": [{"transition": "(0/-1)", "above_valence_band_eV": {"HSE06": 1.56}, "below_conduction_band_in_HSE06_eV": -0.05}]}, "Mo_W": {"stable_charges_in_HSE06": [0], "charge_transition_levels": []}}, "states": [{"method": "HSE06", "charge": 1, "stable_for_fermi_levels_eV": [0.0, 0.84], "net_spin_μB": 0, "structure": "One Cl lies on a 3-fold site of S, with 1 Mo at 2.44 Å, 2 W at 2.44 Å and 1 S at 3.13 Å. One Mo lies on a 6-fold site of W, with 5 S at 2.38 to 2.39 Å and 1 Cl at 2.44 Å. Those two atoms are 2.44 Å apart.", "energy_eV": {"HSE06": 5250.738}, "of_which_Kumagai_Oba_correction_eV": 0.14, "nearest_atoms": ["Cl 0.00 -0.92 0.80", "Mo 0.00 0.92 -0.80", "S 1.56 1.82 -2.36", "S -1.56 1.82 -2.36", "S -1.58 1.83 0.74", "S 1.58 1.83 0.74", "S 0.00 -0.92 -2.33", "W 1.59 -1.84 -0.81", "W -1.59 -1.84 -0.81", "W -1.58 3.64 -0.81", "W 1.58 3.64 -0.81", "W 3.14 0.90 -0.81", "W -3.14 0.90 -0.82", "S 1.58 -3.66 0.74", "S -3.16 -0.92 0.74", "S 3.16 -0.92 0.74", "S -1.58 -3.66 0.74"]}, {"method": "HSE06", "charge": 0, "stable_for_fermi_levels_eV": [0.84, 1.51], "net_spin_μB": 1, "structure": "One Cl lies on a 3-fold site of S, with 2 W at 2.45 to 2.46 Å, 1 Mo at 2.77 Å and 2 S at 3.04 Å. One Mo lies on a 6-fold site of W, with 5 S at 2.36 to 2.40 Å and 1 Cl at 2.77 Å. Those two atoms are 2.77 Å apart. Its largest moments, in μB, are 0.76 on Mo and 0.10 on Cl.", "energy_eV": {"HSE06": 5251.574}, "of_which_Kumagai_Oba_correction_eV": 0, "nearest_atoms": ["Cl 0.00 -1.03 0.92", "Mo 0.00 1.03 -0.92", "S 0.00 -0.86 -2.33", "S 1.61 1.89 -2.42", "S -1.61 1.89 -2.42", "S -1.56 1.86 0.70", "S 1.56 1.86 0.70", "W 1.58 -1.79 -0.80", "W -1.59 -1.79 -0.80", "S 1.59 -3.62 0.74", "S -1.59 -3.62 0.74", "W -1.59 3.69 -0.85", "W 1.59 3.69 -0.85", "W 3.15 0.95 -0.83", "W -3.15 0.95 -0.83", "S 3.16 -0.86 0.74", "S -3.16 -0.86 0.74", "S 1.57 -1.78 3.79"]}, {"method": "HSE06", "charge": -1, "stable_for_fermi_levels_eV": null, "net_spin_μB": 0, "structure": "One Cl lies 0.46 Å from a 3-fold site of S, with 2 W at 2.47 Å, 4 S at 2.94 to 3.19 Å and 1 Mo at 3.04 Å. One Mo lies on a 6-fold site of W, with 5 S at 2.34 to 2.40 Å and 1 Cl at 3.04 Å. Those two atoms are 3.04 Å apart.", "energy_eV": {"HSE06": 5253.136}, "of_which_Kumagai_Oba_correction_eV": 0.163}, {"method": "HSE06", "charge": -2, "stable_for_fermi_levels_eV": null, "net_spin_μB": 1, "structure": "One Cl lies 0.54 Å from a 3-fold site of S, with 2 W at 2.50 to 3.05 Å, 1 Mo at 2.57 Å and 6 S at 2.94 to 3.22 Å. One Mo lies on a 6-fold site of W, with 5 S at 2.38 to 2.43 Å, 1 Cl at 2.57 Å and 1 W at 2.92 Å. Those two atoms are 2.57 Å apart. Its largest moments, in μB, are 0.47 on Mo and 0.19 on W.", "energy_eV": {"HSE06": 5255.262}, "of_which_Kumagai_Oba_correction_eV": 0.57}, {"method": "HSE06", "charge": -3, "stable_for_fermi_levels_eV": null, "net_spin_μB": 0, "structure": "One Cl lies 0.57 Å from a 3-fold site of S, with 2 W at 2.52 to 3.09 Å, 1 Mo at 2.53 Å and 6 S at 2.97 to 3.18 Å. One Mo lies on a 6-fold site of W, with 5 S at 2.38 to 2.45 Å, 1 Cl at 2.53 Å and 3 W at 2.79 to 3.07 Å. Those two atoms are 2.53 Å apart.", "energy_eV": {"HSE06": 5257.35}, "of_which_Kumagai_Oba_correction_eV": 1.159}], "search": {"charges_tried": [-5, -4, -3, -2, -1, 0, 1, 2, 3], "r2SCAN_relaxations_in_the_small_cell": 361, "r2SCAN_relaxations_in_the_main_cell": 23, "HSE06_relaxations": 6}, "host_crystal": {"lattice": "measured (Schutte et al., Journal of Solid State Chemistry, 1987, doi:10.1016/0022-4596(87)90057-0), with the atoms relaxed in r²SCAN", "primitive_cell_Å": ["3.1530 0.0000 0.0000", "-1.5765 2.7306 0.0000", "0.0000 0.0000 12.3230"], "atoms_Å": ["W 0.0000 1.8204 3.0808", "W 1.5765 0.9102 9.2423", "S 0.0000 1.8204 7.6779", "S 1.5765 0.9102 4.6451", "S 1.5765 0.9102 1.5164", "S 0.0000 1.8204 10.8066"], "static_permittivity_in_r2SCAN_xx_yy_zz": [13.4, 13.4, 5.8], "supercells": {"small": {"atoms": 72, "nearest_image_Å": 10.9}, "main": {"atoms": 120, "nearest_image_Å": 12.6, "matrix": [[0, -4, 0], [1, 0, 1], [-5, -3, 0]], "k_point": [0.23, 0.27, 0.25]}, "large": {"atoms": 240, "nearest_image_Å": 17.6}}}, "run_times": ["search of many r²SCAN relaxations, four at a time, in the small cell, 12 runs (72 atoms): 797 to 1,633 s each on 16 vCPUs (AMD EPYC).", "r²SCAN relaxation, in the main cell, 30 runs: 48 to 234 s each on 8 vCPUs (AMD EPYC, Intel Xeon).", "HSE06 band edges, in the primitive cell (6 atoms): 13 s on 32 vCPUs (AMD EPYC).", "r²SCAN band edges, in the primitive cell, 2 runs (6 atoms): 6 to 11 s each on 32 vCPUs (AMD EPYC).", "HSE06 relaxation, in the main cell, 7 runs: 6 to 16 s each on one H100.", "r²SCAN relaxation, in the large cell, 4 runs: 4 to 8 s each on one H100."]}